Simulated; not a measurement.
{"formula": "In4SnSe8", "space_group": "R3m", "property": "lattice thermal conductivity", "of": {"temperature_K": 300}, "method": {"name": "the phonons' Boltzmann equation with three-phonon, four-phonon and isotope scattering, and wave-like tunnelling between branches, on forces from r²SCAN+rVV10", "program": "The DFT code, phono3py 4.13 and FourPhonon 1.3, with our own scripts for the force constants", "known_error": "In our test of r²SCAN near 300 K on 44 crystals that are bonded in three dimensions, it lay typically 13% above single crystals' measured values and 50% above polycrystals', and one in ten was off by a factor of 2."}, "notes": ["The crystal is taken as perfectly ordered, and any mixing of its elements on one kind of site, as in a solid solution, would usually lower the conductivity, and greatly if their masses differ widely.", "The conductivity is a mean over directions, for the perfect lattice as it is at 0 K, whether or not that survives to this temperature.", "The force constants were fitted to the forces in 108 randomly displaced supercells, without the long-range forces of Born charges, for which the crystal's gap in r²SCAN+rVV10 is too narrow.", "The strongest bonds set the cubic forces' share, which says little of a loosely held atom.", "The carriers' medians are weighted by the heat that each mode carries, and that of the free path needn't be the product of the other two. These medians follow whichever modes still carry the heat, so more scattering can raise them.", "Branches are counted from the lowest at each wavevector.", "The phonons' mesh has 729 wavevectors, and a listed mode's share of the heat is that of all its equivalent wavevectors together. The modes nearest Γ also stand for the longer waves that the mesh misses, so their shares, and those of the lowest frequencies, depend on the mesh.", "Tunnelling between branches is in the conductivity, and is left out of the shares of the heat and of the medians.", "An element's sites are numbered in the order in which the structure lists them.", "Wavevectors q are in the reciprocal axes of the conventional cell.", "The values leave out spin–orbit coupling."], "caution": "The crystal's structure or ground state is in some doubt; see the notes after the results.", "structure": {"cell": {"a": 7.906, "c": 19.347}, "sites": [["In", "3a", 0, 0, 0], ["In", "9b", 0.152, 0.848, 0.4665], ["Sn", "3a", 0, 0, 0.6205], ["Se", "3a", 0, 0, 0.3804], ["Se", "3a", 0, 0, 0.8664], ["Se", "9b", 0.1546, 0.8454, 0.716], ["Se", "9b", 0.1677, 0.8323, 0.2166]], "relaxed_in": "r²SCAN+rVV10", "starting_structure": "a calculated one, made by putting other elements into a structure from the Materials Project or the Crystallography Open Database and relaxing it with the learned potential PET-OMat"}, "values": {"conductivity_W_per_m_K": 1.7, "conductivity_by_axis_W_per_m_K": {"a": 1.6, "b": 1.6, "c": 1.8}, "isotopically_pure_conductivity_W_per_m_K": 1.7, "conductivity_in_100_nm_grains_W_per_m_K": 1.0, "conductivity_by_axis_within_one_100_nm_grain_W_per_m_K": {"a": 0.99, "b": 0.99, "c": 1.1}, "frequency_below_which_heat_is_carried_in_100_nm_grains_cm-1": {"50%": 30, "90%": 93}, "percent_of_heat_by_the_lowest_three_branches_in_100_nm_grains": 63, "lattice_thermal_diffusivity_mm2_per_s": 1.1, "isochoric_heat_capacity_MJ_per_m3_K": 1.48, "heat_carriers": {"median_free_path_nm": 60, "median_speed_km_per_s": 2.0, "median_lifetime_ps": 26, "percent_of_heat_capacity_that_carries_half_the_heat": 0.31}, "frequency_below_which_heat_is_carried_cm-1": {"50%": 22, "90%": 60}, "percent_of_heat_by_frequency_cm-1": {"0 to 20": 40, "20 to 40": 37, "40 to 60": 12, "60 to 80": 3, "80 to 100": 2, "100 to 120": 2, "over 120": 4}, "percent_of_heat_by_branch": {"1": 19, "2": 33, "3": 25, "4": 1, "5": 2, "6": 10, "7 to 39": 9}, "modes_that_carry_the_most_heat": [{"branch": 3, "at": "q = (1/9, 0, 0)", "equivalent_wavevectors": 6, "frequency_cm-1": 20, "speed_km_per_s": 3.7, "lifetime_ps": 85, "percent_of_heat": 12.8}, {"branch": 2, "at": "q = (1/9, 0, 0)", "equivalent_wavevectors": 6, "frequency_cm-1": 10, "speed_km_per_s": 2.0, "lifetime_ps": 140, "percent_of_heat": 6.4}, {"branch": 3, "at": "q = (0, 0, 1/3)", "equivalent_wavevectors": 2, "frequency_cm-1": 22, "speed_km_per_s": 3.8, "lifetime_ps": 77, "percent_of_heat": 5.0}, {"branch": 2, "at": "q = (1/9, 0, 1/3)", "equivalent_wavevectors": 6, "frequency_cm-1": 17, "speed_km_per_s": 2.3, "lifetime_ps": 78, "percent_of_heat": 4.2}, {"branch": 1, "at": "q = (1/9, 0, 0)", "equivalent_wavevectors": 6, "frequency_cm-1": 8, "speed_km_per_s": 1.6, "lifetime_ps": 100, "percent_of_heat": 3.0}, {"branch": 2, "at": "q = (1/9, 1/9, 0)", "equivalent_wavevectors": 6, "frequency_cm-1": 20, "speed_km_per_s": 2.1, "lifetime_ps": 73, "percent_of_heat": 2.8}, {"branch": 1, "at": "q = (0, 1/9, 1/3)", "equivalent_wavevectors": 6, "frequency_cm-1": 15, "speed_km_per_s": 2.2, "lifetime_ps": 53, "percent_of_heat": 2.7}, {"branch": 3, "at": "q = (1/9, 0, 1/3)", "equivalent_wavevectors": 6, "frequency_cm-1": 28, "speed_km_per_s": 3.2, "lifetime_ps": 25, "percent_of_heat": 2.7}], "heat_capacity_weighted_anharmonic_linewidth_percent_of_frequency": 3.4, "cubic_forces_at_classical_thermal_displacements_percent_of_harmonic": 20, "four_phonon_percent_of_heat_carrying_phonons_scattering": 9, "tunnelling_percent_of_conductivity": 10}, "ground_state": {"method": "r²SCAN+rVV10", "program": "dft", "energy_above_hull_meV_per_atom": 12, "magnetic_order": "none"}, "notes_on_the_results": {"notes": ["The conductivity would be 10% higher without four-phonon scattering, and unchanged in the relaxation-time approximation.", "Our own correction for the longest sound waves, which phono3py's mesh samples poorly, gives 16% of the conductivity.", "The grains' walls are taken to scatter every phonon. The conductivity in grains includes 0.16 W/(m K) of tunnelling, which was calculated again with the walls' scattering added to the modes' widths. The values by axis within one grain include tunnelling.", "Tunnelling isn't calculated again for the mean values without four-phonon scattering and with one isotope of each element, but is held at 0.17 W/(m K).", "By the fitted force constants, the lowest optical mode at Γ is 36 cm⁻¹, with 40% of its kinetic energy on In (40% on In2), 39% on Se (23% on Se4 and 14% on Se1) and 21% on Sn; and the lowest mode of the waves that double the cell, at q = (1/2, 0, 1/2), is 24 cm⁻¹, moving the atoms mostly along c, with 47% of its kinetic energy on Se (24% on Se4 and 14% on Se3), 39% on In (36% on In2) and 14% on Sn. Under 40 cm⁻¹ the fit can be off by tens of cm⁻¹, and can hide a weak instability. A mode can be low because its atoms are heavy, so these shares needn't show which atom is held most loosely.", "A separate calculation of its harmonic spectrum, by frozen waves, found no imaginary mode at its own wavevectors.", "The remaining notes are on the crystal's structure and ground state.", "In r²SCAN+rVV10, a gap as narrow as this crystal's is often half the real one, or less."]}, "run_times": {"this_property": ["Drawing of randomly displaced supercells: 1 s on 4 vCPUs (Intel Xeon).", "r²SCAN+rVV10 single point, 17 runs: from 3 s (39 atoms, 24 k-points) to 5 s (65 atoms, 30 k-points) on one H100 GPU, summing to 77 s.", "r²SCAN+rVV10 single point, 19 runs: from 28 s (39 atoms, 24 k-points) to 1.7 min (65 atoms, 24 k-points) on 16 vCPUs, summing to 20 min.", "r²SCAN+rVV10 single point, 76 runs: from 61 s (39 atoms, 24 k-points) to 13 min (65 atoms, 16 k-points) on 4 vCPUs, summing to 4.2 h.", "phono3py and FourPhonon, phonon Boltzmann transport with three-phonon scattering and randomly sampled four-phonon processes, after a fit of force constants to given forces (13 atoms, 729 three-phonon q-points): 4.7 min on 16 vCPUs (AMD EPYC).", "Together these used 24 vCPU-hours and 77 s of an H100."]}}